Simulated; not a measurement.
{"subject": "A step of wet etching: the Si–O bond of Si(OSiH₃)₃–OH, attacked in water by HO₂⁻, keeping its O–O bond, with 3 further water molecules", "context": "The cluster is a free molecule that stands for one site of SiO₂, with no lattice to hold it. The etchant is met in the SC-1 clean. Clusters and etchants are crossed systematically, so this needn't be a workable etch, and one step's rate isn't a film's etch rate.", "cluster_smiles": "[SiH3]O[Si:1](O[SiH3])(O[SiH3])[OH:2]", "etchant_smiles": "[O-:3]O", "numbered_atoms": "1 is the centre, 2 leaves it, and 3 or an atom like it attacks. Protons on N, O, S and halogens are free to move, so the names are of the starting forms.", "total_charge": -1, "method": {"search": "A learned potential (OrbMol-v2), with a correction for the solvent that we fitted to DFT, searched at random for the complexes, intermediates and saddles, with protons passing directly or by way of the other molecules. It kept only paths on which the named etchant breaks the named bond, though a water may bind the centre too, and which leave the cluster's other bonds whole. So an attack by another of the molecules, on another bond or on a capping group may be faster. Most of that search ran on a quicker network that we taught to copy the potential, which then refined the lowest. All structures are closed shells, so no path by way of radicals, or of the solid's own electrons and holes, was searched.", "structures_and_vibrations": "B3LYP-D4 in PySCF, in a C-PCM continuum of water with SMD's radii (but at least 2 Å for metals), then converged the lowest candidates, followed each saddle downhill to both its ends by relaxations in short steps, and gave the vibrations, by differences of its forces. Its basis is def2-SVP on H to F, and def2-TZVP on heavier atoms without the main groups' f functions, with diffuse functions on N, chalcogens and halogens. Every structure, vibration and energy here is from DFT or beyond. ", "energies": "Final energies are single points by PySCF, in the def2-TZVPD basis with density fitting, in SMD's continuum of water at 25 °C, with SMD18's radii for Br and I and at least 2 Å for each metal. Elements past Kr have def2's scalar-relativistic core potentials, and there is no other relativity, no spin–orbit coupling and no counterpoise correction. The second continuum is C-PCM, with 1.2 times the van der Waals radii (1.32 Å for H, and at least 2.4 Å for metals) and no surface tensions. The values in a vacuum are on the same structures. There most ions with two or more negative charges don't bind their last electrons, which only the basis holds in. CCSD(T) is a composite estimate of its basis limit in a vacuum, with ωB97M-V's solvation energy added: Hartree–Fock in quadruple zeta, MP2's correlation extrapolated from triple and quadruple zeta (both by PySCF), and Psi4's DLPNO-CCSD(T) less its local MP2 in triple zeta, with its normal cut-offs, but for a tight one on pairs and looser ones on triples. The bases are jun-cc-pV(n+d)Z for H, B to F and Al to Cl, cc-pwCVnZ for the d block, and aug-cc-pwCVnZ less its highest diffuse shell for the heavier p block, with core potentials from Cu on. The d block's outer cores and the heavier p block's d shells are correlated, and other cores are frozen. On 14 small reactions of ours, the local approximation was 0.014 eV (0.6% of their mean size) from canonical CCSD(T) on average, and at most 0.04 eV (3%), and bound every complex a little too weakly.", "charges_and_bond_orders": "Charges, Wiberg's bond orders (both in intrinsic atomic orbitals) and frontier levels are ωB97M-V's in SMD. Atoms are numbered by their lines in that point's own structure, and angles are in degrees.", "free_energies": "A free energy adds to each method's energy the zero-point and thermal terms of a rigid rotor and harmonic oscillator, with Grimme's free-rotor entropy for soft modes, at 1 mol/L. Each state is the lowest arrangement that was found for it, with no symmetry number or entropy of conformers, so values are for one bond. Changes of conformer and of hydrogen bonds, the moves of protons away from an intermediate's centre or within the reactants' and products' complexes, and a metal's uptake of water are all taken to be fast.", "barriers_and_rates": "The barrier is the largest rise in free energy along the path, from the separate reactants, their complex, or any intermediate that is reached before that rise's top. B3LYP-D4, with estimated thermal terms, judges which minima off the path are so reached. But where such a minimum seemed deep enough to raise the barrier, and its way in lay within about 30 kJ/mol of that top, ωB97M-V at 25 °C settles it for all methods. Every method's barrier is along the path that is lowest by ωB97M-V, which needn't be its own lowest. Rates are Eyring's, with no tunnelling or recrossing. The continuum is that of pure water at 25 °C at every temperature, which is a rough stand-in for a hot or concentrated bath, and its own entropy is counted in the energy. Bringing molecules together costs a gas's entropy here, so a barrier from the separate reactants probably grows too fast with temperature, by roughly 15 kJ/mol in 100 K, and these rates give no reliable activation energy."}, "known_errors": "These calculations missed their check against measurements, in every method. On 31 measured rates of molecules in water, ωB97M-V's barriers are 13 kJ/mol (17%) off on average, which is over a hundredfold in rate. It orders 49 of 53 clearly different pairs of molecules' rates rightly, but its differences are about as far off as the measured ones are large. Against 19 etch rates of Si, Ge and their compounds, each taken as one site's barrier, it's 27 kJ/mol (30%) off, and orders only 16 of 21 clear pairs rightly, so it doesn't predict selectivities. Its 22 activation energies are 30 kJ/mol (51%) too low on average. No molecule tested an oxidation, fluoride's attack on Si, or any bond of Si or Ge but Si–O, and nothing tested HfO₂, ZrO₂, a low-k film or any III–V compound but AlN. For Si–O bonds, ωB97M-V's barriers are 13 kJ/mol (19%) too high on average for four methylsiloxanes with H₃O⁺ and OH⁻, but 30 (30%) too low against six etch rates of silica. In our own tests, three new searches in place of the one, with an earlier and less thorough way of following them up, moved 102 barriers by 4 kJ/mol (6%) on average, 13 of them by over 10, and by at most 26. Converging and vibrating the structures again in a triple-zeta basis on every atom moved 21 smaller cases' barriers by 1.2 kJ/mol (1.4%) on average, and by at most 4. The forces leave out the grid's response. Adding it, on a finer grid, moved 34 structures' free energies by 0.3 kJ/mol on average (0.4% of a typical barrier), and by at most 3.", "separate_reactants": {"about": "The zero of every level is the cluster alone at 1 mol/L, and the etchant together with its waters at 1 mol/L, each in the continuum. The etchant's waters are arranged as in a further search, for forms with fewer hydrogen bonds, whose softer vibrations lower the free energy. ", "cluster": {"centre": "Si2", "centre's_charge": 1.96, "centre's_neighbours": [{"atoms": "Si2–O1", "group": "OH, which leaves", "length_ang": 1.63, "bond_order": 0.76, "charge": -0.91, "hydrogen_bonds_accepted": 0}, {"atoms": "Si2–O3", "group": "O(Si)", "length_ang": 1.622, "bond_order": 0.72, "charge": -1.02, "hydrogen_bonds_accepted": 0, "angle_from_the_leaving_atom": 111}, {"atoms": "Si2–O5", "group": "O(Si)", "length_ang": 1.616, "bond_order": 0.73, "charge": -1.02, "hydrogen_bonds_accepted": 0, "angle_from_the_leaving_atom": 106}, {"atoms": "Si2–O7", "group": "O(Si)", "length_ang": 1.622, "bond_order": 0.72, "charge": -1.02, "hydrogen_bonds_accepted": 0, "angle_from_the_leaving_atom": 111}], "highest_filled_eV": -11.045, "lowest_empty_eV": 0.694}, "etchant_with_its_waters": {"molecules": "HO₂⁻ + 3 H₂O", "highest_filled_eV": -8.871, "imaginary_modes_counted_as_real_per_cm": ["54i"]}}, "mechanism": "associative: the centre takes a new group, and the bond breaks afterwards", "lowest_path_found": [{"point": "the reactants' complex", "molecules": "Si₄H₉O₄⁻ + H₂O₂ + 3 H₂O", "free_energy_at_25_C_kJ_per_mol": {"ωB97M-V": -4.9, "PBE0-D3(BJ)": -6.4, "r²SCAN-D4": -10.0, "LC-ωPBE-D3(BJ)": -1.5, "ωB97M-V in C-PCM": -7.2}, "energy_without_thermal_terms_by_ωB97M-V_kJ_per_mol": -84.6, "centre": "Si3", "centre's_charge": 1.88, "centre's_neighbours": [{"atoms": "Si3–O8", "group": "O, which leaves", "length_ang": 1.589, "bond_order": 0.91, "charge": -1.03, "hydrogen_bonds_accepted": 3}, {"atoms": "Si3–O2", "group": "O(Si)", "length_ang": 1.639, "bond_order": 0.7, "charge": -1.02, "hydrogen_bonds_accepted": 0, "angle_from_the_leaving_atom": 113}, {"atoms": "Si3–O4", "group": "O(Si)", "length_ang": 1.644, "bond_order": 0.69, "charge": -1.02, "hydrogen_bonds_accepted": 0, "angle_from_the_leaving_atom": 112}, {"atoms": "Si3–O6", "group": "O(Si)", "length_ang": 1.642, "bond_order": 0.69, "charge": -1.02, "hydrogen_bonds_accepted": 0, "angle_from_the_leaving_atom": 112}]}, {"point": "saddle 1", "what": "Between the two ends of its descents, Si3–O9 forms.", "unstable_mode_per_cm": "105i", "that_mode_mostly_changes": ["Si3–O9"], "free_energy_at_25_C_kJ_per_mol": {"ωB97M-V": 37.6, "PBE0-D3(BJ)": 47.0, "r²SCAN-D4": 33.8, "LC-ωPBE-D3(BJ)": 49.7, "ωB97M-V in C-PCM": 33.0}, "energy_without_thermal_terms_by_ωB97M-V_kJ_per_mol": -47.5, "centre": "Si3", "centre's_charge": 1.89, "centre's_neighbours": [{"atoms": "Si3–O8", "group": "OH, which leaves", "length_ang": 1.639, "bond_order": 0.77, "charge": -0.92, "hydrogen_bonds_accepted": 0}, {"atoms": "Si3–O2", "group": "O(Si)", "length_ang": 1.641, "bond_order": 0.69, "charge": -1.02, "hydrogen_bonds_accepted": 0, "angle_from_the_leaving_atom": 120}, {"atoms": "Si3–O4", "group": "O(Si)", "length_ang": 1.636, "bond_order": 0.71, "charge": -1.01, "hydrogen_bonds_accepted": 0, "angle_from_the_leaving_atom": 117}, {"atoms": "Si3–O6", "group": "O(Si)", "length_ang": 1.669, "bond_order": 0.64, "charge": -1.03, "hydrogen_bonds_accepted": 0, "angle_from_the_leaving_atom": 100}, {"atoms": "Si3–O9", "group": "O(O)", "length_ang": 2.4, "bond_order": 0.18, "charge": -0.53, "hydrogen_bonds_accepted": 2, "angle_from_the_leaving_atom": 79}]}, {"point": "intermediate 1", "what": "an adduct", "molecules": "Si₄H₁₁O₆⁻ + 3 H₂O", "free_energy_at_25_C_kJ_per_mol": {"ωB97M-V": 14.4, "PBE0-D3(BJ)": 23.3, "r²SCAN-D4": 12.1, "LC-ωPBE-D3(BJ)": 23.6, "ωB97M-V in C-PCM": 7.8}, "energy_without_thermal_terms_by_ωB97M-V_kJ_per_mol": -79.1, "centre": "Si3", "centre's_charge": 1.84, "centre's_neighbours": [{"atoms": "Si3–O8", "group": "OH, which leaves", "length_ang": 1.663, "bond_order": 0.73, "charge": -0.91, "hydrogen_bonds_accepted": 0}, {"atoms": "Si3–O2", "group": "O(Si)", "length_ang": 1.673, "bond_order": 0.66, "charge": -1.02, "hydrogen_bonds_accepted": 0, "angle_from_the_leaving_atom": 120}, {"atoms": "Si3–O4", "group": "O(Si)", "length_ang": 1.687, "bond_order": 0.64, "charge": -1.01, "hydrogen_bonds_accepted": 0, "angle_from_the_leaving_atom": 125}, {"atoms": "Si3–O6", "group": "O(Si)", "length_ang": 1.743, "bond_order": 0.55, "charge": -1.02, "hydrogen_bonds_accepted": 0, "angle_from_the_leaving_atom": 92}, {"atoms": "Si3–O9", "group": "O(O)", "length_ang": 1.853, "bond_order": 0.46, "charge": -0.5, "hydrogen_bonds_accepted": 2, "angle_from_the_leaving_atom": 87}]}, {"point": "saddle 2", "what": "Between the two ends of its descents, H24 moves from O10 to O8.", "unstable_mode_per_cm": "277i", "that_mode_mostly_changes": ["O10–H24", "O8–H24"], "free_energy_at_25_C_kJ_per_mol": {"ωB97M-V": 54.7, "PBE0-D3(BJ)": 57.5, "r²SCAN-D4": 45.0, "LC-ωPBE-D3(BJ)": 59.1, "ωB97M-V in C-PCM": 52.7}, "energy_without_thermal_terms_by_ωB97M-V_kJ_per_mol": -16.6, "centre": "Si3", "centre's_charge": 1.85, "centre's_neighbours": [{"atoms": "Si3–O8", "group": "OH₂, which leaves", "length_ang": 1.938, "bond_order": 0.39, "charge": -0.75, "hydrogen_bonds_accepted": 0}, {"atoms": "Si3–O2", "group": "O(Si)", "length_ang": 1.705, "bond_order": 0.59, "charge": -1.02, "hydrogen_bonds_accepted": 0, "angle_from_the_leaving_atom": 174}, {"atoms": "Si3–O4", "group": "O(Si)", "length_ang": 1.653, "bond_order": 0.68, "charge": -1.02, "hydrogen_bonds_accepted": 0, "angle_from_the_leaving_atom": 89}, {"atoms": "Si3–O6", "group": "O(Si)", "length_ang": 1.663, "bond_order": 0.68, "charge": -1.02, "hydrogen_bonds_accepted": 0, "angle_from_the_leaving_atom": 86}, {"atoms": "Si3–O9", "group": "O(O)", "length_ang": 1.707, "bond_order": 0.68, "charge": -0.57, "hydrogen_bonds_accepted": 0, "angle_from_the_leaving_atom": 85}], "other_changing_bonds": [{"atoms": "O8–H24", "length_ang": 1.112, "bond_order": 0.52}, {"atoms": "O10–H24", "length_ang": 1.314, "bond_order": 0.32}], "other_imaginary_modes_counted_as_real_per_cm": ["32i"]}, {"point": "intermediate 2", "what": "an adduct", "molecules": "Si₄H₁₁O₆⁻ + 3 H₂O", "free_energy_at_25_C_kJ_per_mol": {"ωB97M-V": 52.9, "PBE0-D3(BJ)": 56.0, "r²SCAN-D4": 44.0, "LC-ωPBE-D3(BJ)": 56.2, "ωB97M-V in C-PCM": 50.7}, "energy_without_thermal_terms_by_ωB97M-V_kJ_per_mol": -17.5, "centre": "Si3", "centre's_charge": 1.85, "centre's_neighbours": [{"atoms": "Si3–O8", "group": "OH₂, which leaves", "length_ang": 1.921, "bond_order": 0.4, "charge": -0.74, "hydrogen_bonds_accepted": 0}, {"atoms": "Si3–O2", "group": "O(Si)", "length_ang": 1.715, "bond_order": 0.57, "charge": -1.01, "hydrogen_bonds_accepted": 0, "angle_from_the_leaving_atom": 175}, {"atoms": "Si3–O4", "group": "O(Si)", "length_ang": 1.662, "bond_order": 0.68, "charge": -1.02, "hydrogen_bonds_accepted": 0, "angle_from_the_leaving_atom": 87}, {"atoms": "Si3–O6", "group": "O(Si)", "length_ang": 1.657, "bond_order": 0.68, "charge": -1.02, "hydrogen_bonds_accepted": 0, "angle_from_the_leaving_atom": 88}, {"atoms": "Si3–O9", "group": "O(O)", "length_ang": 1.703, "bond_order": 0.68, "charge": -0.58, "hydrogen_bonds_accepted": 0, "angle_from_the_leaving_atom": 86}]}, {"point": "saddle 3", "what": "Between the two ends of its descents, Si3–O8 breaks.", "unstable_mode_per_cm": "108i", "that_mode_mostly_changes": ["Si3–O8"], "free_energy_at_25_C_kJ_per_mol": {"ωB97M-V": 64.4, "PBE0-D3(BJ)": 69.4, "r²SCAN-D4": 59.5, "LC-ωPBE-D3(BJ)": 70.8, "ωB97M-V in C-PCM": 63.3}, "energy_without_thermal_terms_by_ωB97M-V_kJ_per_mol": -11.4, "centre": "Si3", "centre's_charge": 1.86, "centre's_neighbours": [{"atoms": "Si3–O8", "group": "OH₂, which leaves", "length_ang": 2.213, "bond_order": 0.24, "charge": -0.74, "hydrogen_bonds_accepted": 0}, {"atoms": "Si3–O2", "group": "O(Si)", "length_ang": 1.639, "bond_order": 0.7, "charge": -1.01, "hydrogen_bonds_accepted": 0, "angle_from_the_leaving_atom": 83}, {"atoms": "Si3–O4", "group": "O(Si)", "length_ang": 1.645, "bond_order": 0.69, "charge": -1.02, "hydrogen_bonds_accepted": 0, "angle_from_the_leaving_atom": 82}, {"atoms": "Si3–O6", "group": "O(Si)", "length_ang": 1.677, "bond_order": 0.63, "charge": -1.02, "hydrogen_bonds_accepted": 0, "angle_from_the_leaving_atom": 177}, {"atoms": "Si3–O9", "group": "O(O)", "length_ang": 1.675, "bond_order": 0.73, "charge": -0.59, "hydrogen_bonds_accepted": 0, "angle_from_the_leaving_atom": 84}]}, {"point": "the products' complex", "molecules": "Si₄H₉O₅⁻ + 4 H₂O", "free_energy_at_25_C_kJ_per_mol": {"ωB97M-V": 29.2, "PBE0-D3(BJ)": 30.9, "r²SCAN-D4": 24.1, "LC-ωPBE-D3(BJ)": 36.0, "ωB97M-V in C-PCM": 28.6}, "energy_without_thermal_terms_by_ωB97M-V_kJ_per_mol": -41.5, "centre": "Si3", "centre's_charge": 1.94, "centre's_neighbours": [{"atoms": "Si3–O8", "group": "OH₂, which leaves", "length_ang": 3.775, "bond_order": 0, "charge": -0.8, "hydrogen_bonds_accepted": 1}, {"atoms": "Si3–O2", "group": "O(Si)", "length_ang": 1.619, "bond_order": 0.73, "charge": -1.01, "hydrogen_bonds_accepted": 0}, {"atoms": "Si3–O4", "group": "O(Si)", "length_ang": 1.616, "bond_order": 0.73, "charge": -1.01, "hydrogen_bonds_accepted": 0}, {"atoms": "Si3–O6", "group": "O(Si)", "length_ang": 1.62, "bond_order": 0.73, "charge": -1.01, "hydrogen_bonds_accepted": 0}, {"atoms": "Si3–O9", "group": "O(O)", "length_ang": 1.646, "bond_order": 0.72, "charge": -0.61, "hydrogen_bonds_accepted": 0}], "imaginary_modes_counted_as_real_per_cm": ["31i", "5i"]}], "barrier": {"at_25_C_kJ_per_mol": {"ωB97M-V": 69.3, "PBE0-D3(BJ)": 75.8, "r²SCAN-D4": 69.5, "LC-ωPBE-D3(BJ)": 72.4, "ωB97M-V in C-PCM": 70.5}, "range_over_the_methods_kJ_per_mol": 6.5, "that_range_as_percent_of_ωB97M-V's_barrier": 9, "by_ωB97M-V_it_runs": "from the reactants' complex to saddle 3", "its_parts_by_ωB97M-V_kJ_per_mol": {"energy_in_a_vacuum": 76.3, "the_continuum": -3.1, "zero_point_energy": -5.0, "thermal_enthalpy": -0.7, "minus_T_times_entropy": 1.8}, "the_same_rise_by_the_structures'_B3LYP-D4_kJ_per_mol": 80.3}, "rates": [{"celsius": 25, "barrier_by_ωB97M-V_kJ_per_mol": 69.3, "log10_of_the_rate_per_second_with_1_mol_per_L_of_etchant": {"ωB97M-V": 0.7, "PBE0-D3(BJ)": -0.5, "r²SCAN-D4": 0.6, "LC-ωPBE-D3(BJ)": 0.1, "ωB97M-V in C-PCM": 0.4}, "log10_of_the_dilute_rate_constant_from_the_separate_reactants_by_ωB97M-V_L_per_mol_s": 1.5}, {"celsius": 80, "barrier_by_ωB97M-V_kJ_per_mol": 76.3, "log10_of_the_rate_per_second_with_1_mol_per_L_of_etchant": {"ωB97M-V": 1.6, "PBE0-D3(BJ)": 0.8, "r²SCAN-D4": 2.3, "LC-ωPBE-D3(BJ)": 0.6, "ωB97M-V in C-PCM": 1.7}}], "another_path": {"mechanism": "associative: the centre takes a new group, and the bond breaks afterwards", "points": ["the reactants' complex", "saddle 1", "intermediate 1", {"point": "saddle 4", "what": "Between the two ends of its descents, Si3–O8 breaks and H24 moves from O10 to O8.", "unstable_mode_per_cm": "118i", "that_mode_mostly_changes": ["Si3–O8"], "free_energy_at_25_C_kJ_per_mol": {"ωB97M-V": 69.5, "PBE0-D3(BJ)": 73.0, "r²SCAN-D4": 62.8, "LC-ωPBE-D3(BJ)": 75.3, "ωB97M-V in C-PCM": 63.2}, "energy_without_thermal_terms_by_ωB97M-V_kJ_per_mol": -11.4, "centre": "Si3", "centre's_charge": 1.86, "centre's_neighbours": [{"atoms": "Si3–O8", "group": "OH₂, which leaves", "length_ang": 2.173, "bond_order": 0.26, "charge": -0.75, "hydrogen_bonds_accepted": 0}, {"atoms": "Si3–O2", "group": "O(Si)", "length_ang": 1.69, "bond_order": 0.61, "charge": -1.01, "hydrogen_bonds_accepted": 1, "angle_from_the_leaving_atom": 175}, {"atoms": "Si3–O4", "group": "O(Si)", "length_ang": 1.641, "bond_order": 0.7, "charge": -1.01, "hydrogen_bonds_accepted": 0, "angle_from_the_leaving_atom": 84}, {"atoms": "Si3–O6", "group": "O(Si)", "length_ang": 1.638, "bond_order": 0.7, "charge": -1.01, "hydrogen_bonds_accepted": 0, "angle_from_the_leaving_atom": 83}, {"atoms": "Si3–O9", "group": "O(O)", "length_ang": 1.676, "bond_order": 0.72, "charge": -0.59, "hydrogen_bonds_accepted": 0, "angle_from_the_leaving_atom": 83}], "other_changing_bonds": [{"atoms": "O8–H24", "length_ang": 1.04, "bond_order": 0.62}, {"atoms": "O10–H24", "length_ang": 1.467, "bond_order": 0.22}], "other_imaginary_modes_counted_as_real_per_cm": ["28i"]}, "the products' complex"], "barrier_at_25_C_kJ_per_mol": {"ωB97M-V": 74.4, "PBE0-D3(BJ)": 79.4, "r²SCAN-D4": 72.8, "LC-ωPBE-D3(BJ)": 76.8, "ωB97M-V in C-PCM": 70.4}}, "net_reaction": {"about": "That bond's reaction with the neutral reagent, between separate molecules in the continuum with no explicit water, each at 1 mol/L but for water, which is pure. Against eight measured equilibria, ωB97M-V's net reactions are 28 kJ/mol (109%) too favourable for the four in which HF replaces a borate's OH, and 6 (47%) off on average for the rest.", "smiles": "OO + O[Si](O[SiH3])(O[SiH3])O[SiH3] >> O + OO[Si](O[SiH3])(O[SiH3])O[SiH3]", "free_energy_at_25_C_kJ_per_mol": {"ωB97M-V": 24.6, "PBE0-D3(BJ)": 27.4, "r²SCAN-D4": 23.2, "LC-ωPBE-D3(BJ)": 28.0, "CCSD(T)": 23.3, "ωB97M-V in C-PCM": 23.7}, "energy_without_thermal_terms_by_ωB97M-V_kJ_per_mol": 11.9}, "starts_in_the_search": 7934, "series": ["Si–OH, with OH or OSiH₃ on the centre, in which what changes is the number of OSiH₃ groups on the centre", "Si(OSiH₃)₃–OH with each etchant"], "structures_ang": {"the separate cluster": ["O -2.136 1.673 -0.412", "Si -0.853 0.694 -0.181", "O -0.679 -0.334 -1.424", "Si -0.400 -1.881 -1.924", "O -1.164 -0.119 1.180", "Si -0.639 -0.753 2.608", "O 0.509 1.562 -0.025", "Si 2.131 1.660 -0.311", "H -2.162 2.243 -1.194", "H -0.120 -2.741 -0.749", "H 0.766 -1.879 -2.837", "H -1.598 -2.378 -2.639", "H -0.802 -2.225 2.562", "H 0.788 -0.408 2.813", "H -1.459 -0.191 3.706", "H 2.403 2.894 -1.083", "H 2.575 0.473 -1.080", "H 2.839 1.712 0.989"], "the reactants' complex": ["Si -2.293 -1.039 -1.898", "O -1.565 0.091 -0.958", "Si -0.129 0.758 -0.534", "O 0.917 0.435 -1.761", "Si 2.368 -0.232 -2.141", "O -0.385 2.380 -0.553", "Si -0.032 3.778 0.233", "O 0.412 0.249 0.870", "O 1.275 -2.204 0.853", "O 0.304 -2.789 -0.045", "O 2.670 1.409 1.726", "O -1.336 -0.431 2.720", "O -1.787 -2.894 1.667", "H -2.914 -2.076 -1.039", "H -3.356 -0.381 -2.697", "H -1.316 -1.675 -2.814", "H 3.334 -0.053 -1.029", "H 2.212 -1.678 -2.428", "H 2.885 0.450 -3.352", "H -1.014 4.803 -0.195", "H -0.123 3.591 1.702", "H 1.335 4.235 -0.116", "H 0.984 -1.232 0.874", "H -0.493 -2.895 0.545", "H 3.308 1.210 1.026", "H 1.826 0.977 1.418", "H -0.685 -0.109 2.025", "H -2.084 0.182 2.672", "H -2.609 -2.870 1.155", "H -1.710 -1.990 2.073"], "saddle 1": ["Si 1.762 1.905 -1.687", "O 0.646 0.990 -0.897", "Si -0.160 -0.406 -1.207", "O -1.774 -0.182 -1.353", "Si -2.966 0.460 -0.408", "O 0.284 -0.669 -2.794", "Si 1.020 -1.826 -3.688", "O 0.350 -1.815 -0.543", "O -0.672 -0.028 1.107", "O -0.892 -1.337 1.725", "O 1.769 0.556 2.017", "O -1.536 1.642 2.978", "O 0.734 -1.045 3.951", "H 2.934 1.086 -2.084", "H 1.174 2.529 -2.897", "H 2.200 2.969 -0.753", "H -4.120 0.632 -1.333", "H -3.405 -0.444 0.677", "H -2.616 1.801 0.114", "H 0.230 -3.084 -3.697", "H 2.379 -2.124 -3.168", "H 1.138 -1.323 -5.078", "H 0.028 -1.931 0.383", "H -0.350 -1.298 2.553", "H 1.803 1.506 2.198", "H 0.877 0.404 1.581", "H -2.172 2.242 2.562", "H -1.240 1.033 2.239", "H 1.273 -0.433 3.390", "H 1.304 -1.812 4.111"], "intermediate 1": ["Si -0.445 1.551 2.790", "O 0.127 1.289 1.271", "Si 0.058 -0.070 0.298", "O 1.373 -1.117 0.445", "Si 1.599 -2.414 1.435", "O -0.860 -0.982 1.465", "Si -2.301 -1.738 1.489", "O -1.144 -0.219 -0.842", "O 1.047 0.809 -0.999", "O 2.407 1.075 -0.578", "O 1.366 -0.264 -3.457", "O 0.036 3.108 -2.005", "O -1.168 0.975 -3.422", "H 0.183 0.652 3.789", "H -1.920 1.415 2.870", "H -0.090 2.951 3.137", "H 0.627 -3.502 1.167", "H 1.544 -2.044 2.870", "H 2.961 -2.925 1.138", "H -3.438 -0.804 1.268", "H -2.391 -2.822 0.474", "H -2.472 -2.355 2.831", "H -1.072 0.206 -1.723", "H 2.645 0.208 -0.184", "H 1.321 -1.230 -3.400", "H 1.298 0.053 -2.519", "H -0.543 3.513 -1.343", "H 0.445 2.330 -1.546", "H -0.860 1.835 -3.060", "H -0.335 0.514 -3.661"], "saddle 2": ["Si 1.180 -2.811 -0.672", "O 1.012 -1.744 0.550", "Si 0.376 -0.183 0.809", "O 1.808 0.505 1.266", "Si 2.341 1.970 1.788", "O -0.649 -0.642 2.036", "Si -0.925 -2.111 2.733", "O -0.454 1.563 0.936", "O -0.089 -0.134 -0.832", "O -0.784 1.055 -1.320", "O 1.338 2.491 -2.268", "O -1.121 0.383 -3.963", "O -3.309 0.037 -1.041", "H -0.128 -3.211 -1.253", "H 1.832 -4.027 -0.122", "H 2.036 -2.278 -1.765", "H 1.609 2.424 2.995", "H 3.774 1.806 2.132", "H 2.224 3.001 0.726", "H -1.982 -1.901 3.751", "H -1.406 -3.106 1.744", "H 0.289 -2.633 3.406", "H -1.239 1.563 1.505", "H -0.775 1.607 -0.127", "H 0.559 1.981 -1.932", "H 1.737 2.874 -1.473", "H -1.014 0.625 -3.012", "H -1.881 -0.216 -3.974", "H -2.422 0.454 -1.184", "H -3.937 0.657 -1.438"], "intermediate 2": ["Si 0.048 -2.689 -0.497", "O 0.474 -1.554 0.597", "Si 0.328 0.141 0.818", "O -0.449 0.022 2.282", "Si -0.854 -1.295 3.191", "O 1.955 0.452 0.865", "Si 3.262 -0.539 0.700", "O 0.037 2.035 0.949", "O -0.477 0.235 -0.679", "O -0.878 1.555 -1.167", "O 1.455 2.106 -2.485", "O -1.858 0.941 -3.636", "O -3.457 1.380 -0.317", "H 0.674 -2.449 -1.823", "H -1.425 -2.762 -0.677", "H 0.521 -4.002 0.011", "H -1.786 -2.194 2.469", "H 0.346 -2.058 3.609", "H -1.536 -0.774 4.401", "H 3.253 -1.244 -0.605", "H 4.462 0.329 0.766", "H 3.330 -1.535 1.796", "H -0.596 2.265 1.648", "H -0.455 2.154 -0.006", "H 2.121 1.939 -1.802", "H 0.591 1.935 -2.032", "H -1.081 0.873 -4.209", "H -1.491 1.167 -2.745", "H -2.539 1.493 -0.673", "H -3.975 2.075 -0.749"], "saddle 3": ["Si 1.854 -1.998 -1.766", "O 1.628 -0.693 -0.788", "Si 0.556 -0.073 0.286", "O 0.487 -0.795 1.763", "Si 0.883 -0.301 3.286", "O 1.392 1.323 0.695", "Si 2.838 1.974 0.283", "O -0.633 -1.850 -0.285", "O -0.776 0.783 -0.261", "O -2.023 0.122 -0.637", "O -3.085 0.061 1.856", "O -1.612 -0.052 -3.303", "O -3.597 2.243 -1.175", "H 0.842 -2.047 -2.848", "H 3.193 -1.824 -2.379", "H 1.841 -3.266 -1.000", "H 2.334 -0.017 3.393", "H 0.115 0.911 3.662", "H 0.532 -1.409 4.203", "H 2.900 2.282 -1.169", "H 2.997 3.235 1.048", "H 3.959 1.062 0.624", "H -1.454 -1.280 -0.488", "H -3.007 1.464 -0.990", "H -2.730 0.085 0.928", "H -2.501 0.651 2.354", "H -1.780 0.004 -2.325", "H -0.921 -0.724 -3.393", "H -0.835 -2.360 0.514", "H -3.395 2.489 -2.089"], "the products' complex": ["Si 1.569 -1.764 -1.515", "O 1.247 -0.230 -1.001", "Si 0.945 0.753 0.250", "O 0.800 -0.143 1.587", "Si 0.186 -0.425 3.087", "O 2.153 1.818 0.424", "Si 3.515 2.478 -0.230", "O -1.882 -1.726 0.587", "O -0.386 1.681 -0.024", "O -1.548 0.796 -0.241", "O -3.283 1.667 1.557", "O -1.607 0.281 -2.818", "O -2.200 -2.387 -2.132", "H 3.033 -1.991 -1.471", "H 0.889 -2.748 -0.643", "H 1.087 -1.890 -2.908", "H 0.103 -1.887 3.294", "H 1.098 0.167 4.095", "H -1.155 0.188 3.222", "H 3.150 3.358 -1.366", "H 4.183 3.271 0.826", "H 4.416 1.402 -0.705", "H -1.678 -0.775 0.366", "H -1.988 -1.492 -2.481", "H -2.621 1.340 0.877", "H -2.948 1.328 2.400", "H -1.553 0.521 -1.839", "H -0.700 0.365 -3.147", "H -2.695 -1.689 1.111", "H -2.131 -2.265 -1.160"], "saddle 4": ["Si 1.777 -2.528 -0.974", "O 0.548 -1.505 -0.594", "Si 0.487 0.054 0.054", "O 2.087 0.392 -0.078", "Si 3.162 1.600 0.233", "O -0.070 -0.269 1.560", "Si -0.523 -1.482 2.571", "O 0.334 2.119 0.715", "O -0.609 0.566 -1.105", "O -1.494 1.691 -0.802", "O -2.195 -2.332 -0.641", "O -3.401 0.095 0.108", "O -1.411 3.091 -3.057", "H 2.570 -2.020 -2.121", "H 1.166 -3.827 -1.347", "H 2.684 -2.736 0.183", "H 4.506 1.039 -0.051", "H 2.938 2.768 -0.650", "H 3.111 2.020 1.653", "H 0.050 -1.198 3.909", "H -2.001 -1.516 2.671", "H -0.026 -2.795 2.095", "H 0.097 2.152 1.654", "H -0.550 2.236 0.179", "H -2.631 -1.488 -0.382", "H -1.246 -2.106 -0.700", "H -3.370 0.138 1.075", "H -2.725 0.769 -0.204", "H -1.810 2.529 -3.737", "H -1.456 2.547 -2.217"]}, "run_times": ["search by a learned potential (OrbMol-v2) plus a model of solvation (30 atoms): 854 s on 32 vCPUs (AMD EPYC).", "convergence of saddles, with the descents to their ends, by B3LYP-D4 in C-PCM water, in PySCF, 4 runs (30 atoms): 812 to 1,356 s each on 16 vCPUs (AMD EPYC, Intel Xeon).", "relaxation of the lowest candidates by B3LYP-D4 in C-PCM water, in PySCF, 6 runs (30 atoms): 63 to 1,047 s each on 16 vCPUs (AMD EPYC, Intel Xeon).", "vibrations by B3LYP-D4 in C-PCM water, in PySCF, 9 runs (30 atoms): 518 to 1,322 s each on 32 vCPUs (AMD EPYC).", "def2-TZVPD single points in PySCF, in four functionals in SMD water, and in ωB97M-V also in C-PCM and a vacuum, 9 runs (30 atoms): 725 to 903 s each on 8 vCPUs (AMD EPYC, Intel Xeon).", "search by a learned potential (OrbMol-v2) plus a model of solvation, 3 runs (12 to 19 atoms): 213 to 329 s each on 16 vCPUs (AMD EPYC).", "relaxation of the lowest candidates by B3LYP-D4 in C-PCM water, in PySCF, 2 runs (18 to 19 atoms): 329 to 395 s each on 8 vCPUs (AMD EPYC, Intel Xeon).", "vibrations by B3LYP-D4 in C-PCM water, in PySCF, 2 runs (18 to 19 atoms): 315 to 369 s each on 16 vCPUs (AMD EPYC).", "relaxation of the lowest candidates by B3LYP-D4 in C-PCM water, in PySCF, 3 runs (3 to 12 atoms): 17 to 139 s each on 4 vCPUs (AMD EPYC).", "vibrations by B3LYP-D4 in C-PCM water, in PySCF, 3 runs (3 to 12 atoms): 7 to 170 s each on 4 vCPUs (AMD EPYC).", "search by a learned potential (OrbMol-v2) plus a model of solvation, 2 runs (3 to 4 atoms): 10 to 60 s each on 4 vCPUs (AMD EPYC).", "def2-TZVPD single points in PySCF, in four functionals in SMD water, and in ωB97M-V also in C-PCM and a vacuum, 5 runs (3 to 19 atoms): 18 to 300 s each on 4 vCPUs (AMD EPYC, Intel Xeon)."]}